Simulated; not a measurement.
{"formula": "C8H2Ni2O6", "space_group": "R-3", "property": "electric field gradients and quadrupole couplings", "method": {"name": "r²SCAN+rVV10", "program": "our DFT code", "known_error": "In our tests on 74 crystals, none a known magnet or with a U, 83 quadrupole couplings lay typically 10% from the measured ones, but small ones can be far off, and in four salts with nearly degenerate d orbitals Fe's Mössbauer splittings were mostly 1.6 to 3 times too large."}, "notes": ["The gradients are for atoms at rest. Vzz is the tensor's principal value of largest size. A coupling is the size of eQVzz/h, for the isotope's tabulated quadrupole moment Q (Stone, IAEA, INDC(NDS)-0833, 2021). A site's number counts its element's sites in the structure's order.", "The gradient at Ni is less sure than the known error says. In our repeats of gradients over 0.3 × 10²¹ V/m² that passed our other checks, our DFT code's and VASP's sizes differed by over a quarter at 17 of 48 sites of Ni and 12 of 44 of Ir, against 4% of all others.", "The gradients are those of the magnetic state, whose order, uneven filling of the orbitals or slight distortion can give a site a gradient or an asymmetry that the structure's symmetry forbids. Where it makes a site's atoms differ, the largest is given. An NQR line leaves out the hyperfine field of that order, which would split it.", "Our tests had no ²H. Where water or a CH₃, NH₃ or NH₄ group turns, a measured coupling is an average, and can be far smaller.", "The remaining notes are on the crystal's structure and ground state.", "Without a U, the gap in r²SCAN+rVV10 of a compound with moments on an open d shell can be several times too narrow.", "r²SCAN+rVV10 can choose the wrong magnetic order, or give one to a crystal that really has none."], "caution": "Some of these results are doubtful; see the notes after them.", "values": {"sites": {"Ni": {"Vzz_1e21_V_per_m2": 11.1, "asymmetry": 0.12, "isotope": "61Ni", "quadrupole_coupling_size_MHz": 43.6, "highest_NQR_line_MHz": 21.8}, "H": {"Vzz_1e21_V_per_m2": 2.88, "asymmetry": 0.06, "isotope": "2H", "quadrupole_coupling_size_MHz": 0.199, "highest_NQR_line_MHz": 0.152}, "C1": {"Vzz_1e21_V_per_m2": -1.49, "asymmetry": 0.95}, "C2": {"Vzz_1e21_V_per_m2": 3.37, "asymmetry": 0.77}, "C3": {"Vzz_1e21_V_per_m2": -2.91, "asymmetry": 0.13}, "C4": {"Vzz_1e21_V_per_m2": 2.66, "asymmetry": 0.13}, "O1": {"Vzz_1e21_V_per_m2": 11.5, "asymmetry": 0.74, "Vzz_axis": "towards a neighbouring C", "isotope": "17O", "quadrupole_coupling_size_MHz": 7.11, "highest_NQR_line_MHz": 1.97}, "O2": {"Vzz_1e21_V_per_m2": 14.3, "asymmetry": 0.76, "Vzz_axis": "towards a neighbouring C", "isotope": "17O", "quadrupole_coupling_size_MHz": 8.88, "highest_NQR_line_MHz": 2.44}, "O3": {"Vzz_1e21_V_per_m2": -11.0, "asymmetry": 0.91, "Vzz_axis": "at right angles to c", "isotope": "17O", "quadrupole_coupling_size_MHz": 6.83, "highest_NQR_line_MHz": 1.83}}}, "structure": {"cell": {"a": 25.663, "c": 6.705}, "sites": [["Ni", "18f", 0.0183, 0.3052, 0.1863], ["H", "18f", 0.0306, 0.526, 0.1504], ["C", "18f", 0.0044, 0.4584, 0.3753], ["C", "18f", 0.0118, 0.4188, 0.2325], ["C", "18f", 0.0133, 0.5574, 0.422], ["C", "18f", 0.017, 0.5146, 0.3043], ["O", "18f", -0.0002, 0.3665, 0.2935], ["O", "18f", 0.0275, 0.6102, 0.3366], ["O", "18f", 0.0292, 0.4357, 0.0572]], "relaxed_in": "r²SCAN+rVV10", "starting_structure": "a measured one from the Crystallography Open Database"}, "ground_state": {"method": "r²SCAN+rVV10", "program": "our DFT code", "energy_above_hull_meV_per_atom": 270, "magnetic_order": "antiferromagnetic"}, "notes_on_the_results": {"notes": ["By Löwdin's projections, O1's p orbital along the axis of Vzz holds 1.46 electrons, and the two across it 1.74 each on average; O2's p orbital along the axis of Vzz holds 1.41 electrons, and the two across it 1.78 each on average; O3's p orbital along the axis of Vzz holds 1.80 electrons, and the two across it 1.53 each on average. These counts move charge from anions to cations, so they compare only between sites with like neighbours, and to about 0.03 electron. In our tests such counts followed large changes of a gradient, but not always those of about 10%.", "Where the asymmetry is near 1, Vzz's sign and axis say little."]}, "run_times": {"this_property": ["Our DFT code, r²SCAN+rVV10 single point with electric field gradients (54 atoms, 54 k-points, spin-polarised): 2.7 min on 16 vCPUs (AMD EPYC).", "Our DFT code, r²SCAN+rVV10 single point (54 atoms, 54 k-points, spin-polarised): 3.9 min on 16 vCPUs (AMD EPYC).", "Together these used 1.8 vCPU-hours."]}}